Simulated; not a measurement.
{"formula": "Li2OsO4", "space_group": "P-1", "property": "Bader charges", "method": {"name": "r²SCAN, with Bader's analysis of the density", "program": "our DFT code", "known_error": "In our tests on over 100 crystals, our DFT code's and VASP's mean charges of an element differed by 0.01 e in the median, and by about 0.3 e at most, in perchlorates, where our DFT code's match a calculation with all the electrons."}, "notes": ["Sites are numbered by element in the order of the structure's list, and are given only where an element's atoms differ by 0.05 e or more.", "A Bader charge is not an oxidation state: in a salt it's usually smaller, and in an alloy it also counts how the atoms share the space.", "Our own script averages the atoms' charges, and gives any maximum of the density on a bond between two like atoms of a non-metal or metalloid to those atoms.", "The values leave out spin–orbit coupling.", "The remaining notes are on the crystal's structure and ground state.", "The magnetic orders were compared without spin–orbit coupling, which is strong on Os, and can change which is lowest.", "r²SCAN can choose the wrong magnetic order, or give one to a crystal that really has none."], "caution": "The crystal's structure or ground state is in some doubt; see the notes after the results.", "structure": {"cell": {"a": 5.203, "b": 5.383, "c": 5.765, "alpha": 114.76, "beta": 90.44, "gamma": 92.41}, "sites": [["Li", "2i", 0.1969, 0.0898, 0.1764], ["Li", "2i", 0.2878, 0.8381, 0.5069], ["Os", "2i", 0.2452, 0.4749, 0.8401], ["O", "2i", 0.0814, 0.7173, 0.1987], ["O", "2i", 0.1525, 0.7626, 0.7802], ["O", "2i", 0.3448, 0.2238, 0.5341], ["O", "2i", 0.4053, 0.3257, 0.0492]], "relaxed_in": "r²SCAN", "starting_structure": "a calculated one, made by putting other elements into a structure from the Materials Project or the Crystallography Open Database and relaxing it with the learned potential PET-OMat"}, "values": {"mean_charges_e": {"Li": 0.9, "Os": 2.53, "O": -1.08}, "charges_of_unlike_sites_e": {"O1": -1.13, "O2": -1.07, "O3": -1.09, "O4": -1.04}, "mean_basin_volumes_Å3": {"Li": 3.1, "Os": 10.4, "O": 14.1}}, "ground_state": {"method": "r²SCAN", "program": "our DFT code", "energy_above_hull_meV_per_atom": 8, "magnetic_order": "antiferromagnetic"}, "notes_on_the_results": {"notes": ["The remaining notes are on the crystal's structure and ground state.", "The crystal's relaxation began in space group C2/c with 14 atoms in the primitive cell, and didn't keep that symmetry.", "Without a U, the gap in r²SCAN of a compound with moments on an open d shell can be several times too narrow."]}, "run_times": {"this_property": ["Our DFT code, r²SCAN single point with Bader charges (28 atoms, 144 k-points, spin-polarised): 24 s on 16 vCPUs (AMD EPYC)."]}}